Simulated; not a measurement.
{"formula": "PaOBr", "space_group": "C2/m", "property": "one free layer's structure and bands, and the energy to peel it off the crystal", "method": {"name": "r²SCAN+rVV10, with HSE06 for the gap that is marked so", "program": "dft", "known_error": "Layers with moments or a Hubbard U are all but untested against measurement, and in our tests of r²SCAN+rVV10 on others its exfoliation energies lay within the wide scatter of measurements for three crystals and 35% under the one measurement for a fourth, the gaps of 11 monolayers were on average a fifth narrower than tunnelling spectra give on a substrate (which itself narrows them), and the ionisation energies of three dichalcogenides were within 0.15 eV of the usual values on a substrate, so that with the narrow gaps their affinities came out 0.4 to 0.6 eV too large, while wide-gap BN's ionisation energy was 1.5 eV too small. Those tests were all without HSE06."}, "notes": ["The gap is called direct or indirect in the zone of the layer's magnetic cell.", "X lies along the layer's a, and Y along its b.", "Here k is in the reciprocal vectors of the layer's cell.", "The f electrons may fill other orbitals in each run in HSE06 or with spin–orbit coupling, which isn't checked, so those gaps are less sure.", "The layer's other figures leave out spin–orbit coupling.", "The free layer keeps the order of spins that it has within the crystal, and no other was tried.", "With f moments and little or no gap, the free layer can settle with other f orbitals filled than the crystal has, which isn't checked directly, and which probably made an exfoliation energy about 75% too large in one test.", "The crystal's spins or orbitals distort it. The bulk structure given here averages that out, but the layer keeps it, and its strain and contacts are counted from the distorted crystal.", "The shortest contact between the crystal's layers is Br–Br.", "The layer was relaxed with about 14 Å of vacuum between its images, keeping its symmetry, and wasn't tested for distortions or unstable vibrations. Its cell is converged to about 0.3% by its stress, with any steps made between relaxations in fixed cells.", "The space group and the ground state are the bulk crystal's, as are the sizes of the errors in the later notes, though their warnings about the method hold for the layer too.", "The remaining notes are on the crystal's structure and ground state.", "Few compounds of Pa have been made, so a missing competing phase is likelier than usual.", "A partly filled 5f shell has several states in r²SCAN, and a calculation can end in one that is up to 0.1 eV per atom above the lowest, with another gap and another ranking of the magnetic orders.", "r²SCAN puts the filled 5f levels of protactinium too high and the empty ones too low, so the real gap may be much wider than r²SCAN's, as it was by 1.5 to 2 eV in our tests of three dioxides.", "r²SCAN+rVV10 can choose the wrong magnetic order, or give one to a crystal that really has none."], "caution": "Some of these results are doubtful; see the notes after them.", "structure": {"free_layer": {"layer_group_in_its_standard_setting": "p2/m11", "cell": {"a": 3.928, "b": 13.599, "gamma": 90.0}, "columns": ["element", "x", "y", "height_Å", "moment_within_its_sphere_μB"], "atoms": [["Pa", 0.0004, 0.1668, -1.357, 0.81], ["Pa", 0.0004, 0.6668, -1.357, -0.81], ["Pa", 0.5004, 0.4121, -1.356, 0.72], ["Pa", 0.5004, 0.9121, -1.356, -0.72], ["Pa", 0.5004, 0.0879, 1.356, 0.72], ["Pa", 0.5004, 0.5879, 1.356, -0.72], ["Pa", 0.0004, 0.3332, 1.357, 0.81], ["Pa", 0.0004, 0.8332, 1.357, -0.81], ["O", 0.0004, 0.3328, -1.073, -0.02], ["O", 0.0004, 0.8328, -1.073, 0.02], ["O", 0.5004, 0.0791, -0.999, -0.01], ["O", 0.5004, 0.5791, -0.999, 0.01], ["O", 0.5004, 0.4209, 0.999, -0.01], ["O", 0.5004, 0.9209, 0.999, 0.01], ["O", 0.0004, 0.1672, 1.073, -0.02], ["O", 0.0004, 0.6672, 1.073, 0.02], ["Br", 0.5004, 0.2459, -3.454, 0.0], ["Br", 0.5004, 0.7459, -3.454, 0.0], ["Br", 0.0004, 0.4984, -3.411, 0.0], ["Br", 0.0004, 0.9983, -3.411, 0.0], ["Br", 0.0004, 0.0016, 3.411, 0.0], ["Br", 0.0004, 0.5017, 3.411, 0.0], ["Br", 0.5004, 0.2541, 3.454, 0.0], ["Br", 0.5004, 0.7541, 3.454, 0.0]], "relaxed_in": "r²SCAN+rVV10"}, "bulk_crystal": {"cell": {"a": 6.803, "b": 3.926, "c": 10.206, "beta": 102.56}, "sites": [["Pa", "4i", 0.1198, 0, 0.3639], ["O", "4i", 0.2033, 0, 0.6041], ["Br", "4i", 0.3845, 0, 0.1558]], "relaxed_in": "r²SCAN+rVV10", "starting_structure": "a calculated one from the Alexandria database"}}, "values": {"exfoliation_energy_meV_per_Å2": 15.7, "exfoliation_energy_meV_per_atom": 35, "layer_band_gap_eV": 0.28, "layer_gap_is_direct": null, "layer_least_direct_gap_eV": 0.32, "layer_least_direct_gap_at": "S", "layer_band_gap_hse06_eV": 1.13, "layer_band_gap_with_spin_orbit_eV": 0.24, "layer_ionisation_energy_eV": 4.1, "layer_electron_affinity_eV": 3.83, "layer_magnetic_order": "antiferromagnetic", "layer_thickness_between_outermost_nuclei_Å": 6.91, "layer_strain_when_freed_percent": 0.0, "layer_spacing_in_the_crystal_Å": 9.96, "shortest_contact_between_layers_Å": 3.8}, "ground_state": {"method": "r²SCAN+rVV10", "program": "dft", "energy_above_hull_meV_per_atom": 11, "magnetic_order": "antiferromagnetic"}, "notes_on_the_results": {"notes": ["The layer's gap comes out indirect, with its valence top at a point near k = (0.29, 0.5) and its conduction bottom at X, but by under 0.1 eV, too little for the method to settle.", "In HSE06, by the DFT code, at the same positions and without spin–orbit coupling, the layer's gap is 1.13 eV. That is from a start with the d or f orbitals filled another way, which ends 10 meV per atom below the usual start, with no atom moved. The crystal's gap in HSE06 is 1.06 eV.", "In the DFT code's r²SCAN+rVV10, the layer's gap is 0.24 eV with spin–orbit coupling and 0.28 eV without. The gaps alone don't show whether it has inverted the bands. The run with the coupling was started with the spins along the layer's normal.", "The cell given is the layer's magnetic one, with 2 times the area of its chemical cell.", "The remaining notes are on the crystal's structure and ground state.", "The crystal's relaxation moved far from the starting structure.", "The crystal's structure is within 0.1 Å of space group R-3m.", "Learned potentials relaxed some other structures of this formula and put them higher, and DFT didn't calculate them, so one may still be lower.", "The ground state's moments on protactinium are the spins alone, without the orbital moments that spin–orbit coupling brings. The real moments on protactinium, and their order, may be quite different, or they may vanish.", "In its magnetic order, a distortion strains the crystal by up to 0.4% and shifts atoms by up to 0.06 Å, which is averaged out in the structure that is given."]}, "run_times": {"this_property": ["r²SCAN+rVV10 single point, 9 runs (24 atoms, spin-polarised): from 24 s (24 k-points, cell with vacuum) to 79 s (96 k-points) on 16 vCPUs, summing to 8.6 min.", "r²SCAN+rVV10 relaxation in a fixed cell, 3 runs (24 atoms, 24 k-points, spin-polarised, cell with vacuum): from 42 s (7 steps) to 53 s (6 steps) on 16 vCPUs (AMD EPYC), summing to 2.3 min.", "r²SCAN+rVV10 single point with band energies, 5 runs (24 atoms, spin-polarised, cell with vacuum): from 36 s (12 k-points, bands at 14 k-points) to 1.9 min (24 k-points, bands at 60 k-points) on 16 vCPUs, summing to 6.5 min.", "HSE06 single point with band energies, 4 runs (24 atoms, spin-polarised): from 31 min (16 k-points, bands at 5 k-points) to 65 min (6 k-points, bands at 6 k-points, cell with vacuum) on 32 vCPUs, summing to 2.9 h.", "PBEsol+U single point, with its SCF unconverged, 3 runs (24 atoms, spin-polarised): from 6.2 min (4 k-points, cell with vacuum) to 13 min (6 k-points) on 4 vCPUs (AMD EPYC), summing to 27 min.", "PBEsol+U single point, 3 runs (24 atoms, spin-polarised): from 26 s (6 k-points) to 10 min (4 k-points, cell with vacuum) on 4 vCPUs (AMD EPYC), summing to 12 min.", "PBEsol+U single point (24 atoms, 6 k-points, spin-polarised): 6.4 min on 16 vCPUs (Intel Xeon).", "PBEsol+U search for the lowest filling of the orbitals, 2 runs (24 atoms, spin-polarised, light settings): 11 min (6 k-points) and 16 min (4 k-points, cell with vacuum) on 4 vCPUs (AMD EPYC).", "r²SCAN+rVV10+SOC single point with band energies, 2 runs (24 atoms, 12 k-points, cell with vacuum): 88 s (with a search for the band edges over many further k-points) and 2.0 min (bands at 14 k-points) on 16 vCPUs.", "Together these used 103 vCPU-hours."]}}